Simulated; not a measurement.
{"material": "amorphous Sc₀.₈Y₀.₂O₁.₅ on monolayer MoS₂", "family": "amorphous insulators on monolayer channels", "design": {"channel": "MoS2", "host": "Sc", "guest": "Y", "share": 0.2, "nitrogen": 0}, "what": "one cell of amorphous Sc₀.₈Y₀.₂O₁.₅", "formula": "Sc32Y8O60", "method": "Quenched from the melt with the learned potential PET-MAD, which also gave the vibrations, and relaxed with its cell in r²SCAN (our DFT code). The gap with vibrations is from one snapshot, so its difference from the gap at rest is noisy. A gap is at Γ. It passes over one filled level for every 20 anions, and up to as many empty ones that are spread over fewer than ten atoms. Our DFT code is version 0.2.0, and VASP is version 6.6.1, in our patched build r10. PET-MAD gives forces in two ways, as the gradient of its energy and by a quicker direct prediction, which needn't agree with it. This cell was quenched with the gradient, and the glasses in the method's own check against measurements with the direct forces. The optical permittivity is from r²SCAN in VASP.", "check_against_measurements": {"summary": "This method failed its check, against 20 barriers for holes by photoemission on MoS₂ and WS₂ of one or more layers. A change of insulator was 1.31 eV off (root mean square), where 0.5 was allowed and predicting no change gives 1.28. The values were 1.0 eV off, and the worst, one each of TiO₂ and ZnO, 2.5 eV. Three changes of channel on silica were 0.95 eV off, against 0.57. Six conduction edges by internal photoemission were from 0.4 eV too low to 1.4 eV too high. These figures are from before hydrogen was tethered to the anions in the melt. The channel's gap, which the barrier for electrons subtracts, is unchecked, as are the density, the permittivity and the bonds.", "properties": {}}, "caveats": ["By our own rule, a cell is partly crystallised if its cations' strongest Bragg peak is over half a perfect crystal's. Glassy ones have 0.15 to 0.4 of it, and some lie between.", "The hybrid's gaps of these glasses can miss those of real films by about 2 eV either way. Silica's is 9.9 eV against a measured 8.9 (Afanas'ev and Stesmans, 2000)."], "quench_ps": 13.8, "partly_crystallised": false, "density_g_cm3": 4.052, "optical_permittivity_zz": 4.139, "gap_ev": {"r2scan": 4.187, "hse06": 5.251, "dielectric_dependent_pbe0": 5.92, "dielectric_dependent_pbe0_with_vibrations": 5.532}, "cations": {"Sc": {"anions_around": 5.719, "median_bond_angstrom": 2.114}, "Y": {"anions_around": 6.625, "median_bond_angstrom": 2.282}}, "largest_force_left_ev_angstrom": 0.025, "structure_from_learned_potential": {"lattice_angstrom": [[10.849, 0.0, 0.0], [0.0, 10.849, 0.0], [0.0, 0.0, 10.849]], "sites_fractional": [["Sc", 0.88, 0.265, 0.3678], ["O", 0.9382, 0.9404, 0.4352], ["O", 0.1723, 0.8209, 0.2312], ["Y", 0.719, 0.414, 0.5811], ["Sc", 0.3608, 0.7725, 0.1816], ["Sc", 0.3088, 0.412, 0.1786], ["Sc", 0.5325, 0.2899, 0.326], ["Sc", 0.1723, 0.1839, 0.3788], ["O", 0.1253, 0.389, 0.8364], ["O", 0.0931, 0.5924, 0.0385], ["O", 0.3636, 0.2211, 0.7709], ["Sc", 0.7294, 0.7193, 0.1261], ["O", 0.7108, 0.3055, 0.2469], ["Y", 0.4358, 0.8424, 0.9075], ["O", 0.7666, 0.2059, 0.5254], ["Sc", 0.97, 0.7254, 0.9594], ["Sc", 0.5151, 0.4586, 0.9061], ["O", 0.6405, 0.5648, 0.9944], ["Sc", 0.1494, 0.8155, 0.727], ["Y", 0.8064, 0.8159, 0.554], ["O", 0.8413, 0.9439, 0.7107], ["O", 0.3852, 0.5198, 0.5039], ["Y", 0.0497, 0.3219, 0.6409], ["O", 0.3535, 0.4277, 0.9955], ["Y", 0.795, 0.2541, 0.8389], ["Sc", 0.2057, 0.5834, 0.4622], ["O", 0.6424, 0.1437, 0.7496], ["O", 0.3816, 0.4951, 0.7589], ["Sc", 0.5068, 0.5868, 0.3562], ["Sc", 0.2415, 0.2678, 0.9357], ["Sc", 0.381, 0.3656, 0.6193], ["O", 0.8043, 0.5538, 0.1889], ["Y", 0.2507, 0.5804, 0.889], ["O", 0.8643, 0.1176, 0.2504], ["Sc", 0.0111, 0.4371, 0.9734], ["Sc", 0.504, 0.1623, 0.8864], ["O", 0.4205, 0.9171, 0.3033], ["Sc", 0.1509, 0.9498, 0.082], ["O", 0.2474, 0.7564, 0.5197], ["O", 0.7705, 0.759, 0.3557], ["Sc", 0.9683, 0.5863, 0.6912], ["O", 0.2161, 0.0051, 0.4705], ["O", 0.4907, 0.4439, 0.2322], ["O", 0.1191, 0.1262, 0.9627], ["O", 0.6115, 0.5009, 0.7438], ["Sc", 0.8895, 0.9241, 0.2467], ["Sc", 0.0868, 0.6621, 0.2097], ["O", 0.9295, 0.7561, 0.1458], ["O", 0.8893, 0.5696, 0.8874], ["O", 0.6582, 0.5285, 0.4291], ["O", 0.0864, 0.6633, 0.8073], ["O", 0.5481, 0.7176, 0.22], ["Sc", 0.3725, 0.8928, 0.4768], ["O", 0.565, 0.9987, 0.9452], ["O", 0.8712, 0.3212, 0.0271], ["Sc", 0.3757, 0.0845, 0.1857], ["Sc", 0.8349, 0.5809, 0.3658], ["O", 0.7824, 0.785, 0.9453], ["O", 0.1113, 0.5073, 0.5941], ["O", 0.7144, 0.9148, 0.1803], ["O", 0.3383, 0.2586, 0.2937], ["O", 0.8764, 0.4014, 0.7141], ["O", 0.5473, 0.1231, 0.2473], ["O", 0.1819, 0.0886, 0.2121], ["O", 0.0319, 0.655, 0.3828], ["O", 0.672, 0.9648, 0.4875], ["Sc", 0.7189, 0.4183, 0.1043], ["O", 0.0852, 0.8686, 0.9153], ["Sc", 0.5994, 0.112, 0.574], ["Sc", 0.2736, 0.0966, 0.6409], ["O", 0.8166, 0.0749, 0.9363], ["Sc", 0.0939, 0.8445, 0.4461], ["O", 0.0129, 0.7739, 0.6039], ["Sc", 0.7183, 0.9405, 0.851], ["O", 0.3244, 0.7544, 0.7661], ["O", 0.5071, 0.7522, 0.4746], ["O", 0.795, 0.6388, 0.6461], ["Sc", 0.0284, 0.1852, 0.134], ["O", 0.3819, 0.1772, 0.0254], ["O", 0.3402, 0.9255, 0.0714], ["Sc", 0.0009, 0.0331, 0.86], ["O", 0.1429, 0.3419, 0.0795], ["O", 0.4337, 0.0139, 0.6047], ["O", 0.0128, 0.185, 0.4934], ["O", 0.9799, 0.9953, 0.1038], ["Y", 0.709, 0.1159, 0.1271], ["O", 0.2639, 0.5796, 0.2688], ["O", 0.617, 0.3025, 0.9595], ["Sc", 0.7215, 0.6351, 0.8304], ["O", 0.9505, 0.1668, 0.7376], ["O", 0.145, 0.0016, 0.7232], ["Sc", 0.8933, 0.0787, 0.5779], ["O", 0.5915, 0.776, 0.7828], ["O", 0.8828, 0.4297, 0.4579], ["O", 0.2399, 0.2622, 0.5556], ["Y", 0.47, 0.6557, 0.6538], ["O", 0.5282, 0.288, 0.524], ["O", 0.0465, 0.2881, 0.2883], ["Sc", 0.608, 0.8684, 0.335], ["O", 0.3725, 0.6894, 0.0152]]}, "structure_after_r2scan": {"lattice_angstrom": [[10.829, -0.081, 0.037], [-0.081, 11.005, -0.159], [0.037, -0.159, 10.698]], "sites_fractional": [["Sc", 0.8782, 0.266, 0.3667], ["O", 0.9384, 0.9379, 0.4346], ["O", 0.1725, 0.8218, 0.235], ["Y", 0.7161, 0.412, 0.5834], ["Sc", 0.3633, 0.7732, 0.1823], ["Sc", 0.3076, 0.412, 0.1788], ["Sc", 0.5302, 0.2951, 0.3264], ["Sc", 0.1697, 0.1839, 0.379], ["O", 0.1252, 0.3881, 0.8345], ["O", 0.0949, 0.5941, 0.0362], ["O", 0.3618, 0.2256, 0.7705], ["Sc", 0.73, 0.7129, 0.1312], ["O", 0.7111, 0.304, 0.2484], ["Y", 0.4367, 0.8461, 0.9052], ["O", 0.7633, 0.2083, 0.5215], ["Sc", 0.9733, 0.7251, 0.9592], ["Sc", 0.5157, 0.4619, 0.9106], ["O", 0.6449, 0.567, 0.9998], ["Sc", 0.1536, 0.8116, 0.7227], ["Y", 0.8104, 0.8137, 0.5581], ["O", 0.8434, 0.9449, 0.715], ["O", 0.3827, 0.5203, 0.5016], ["Y", 0.0457, 0.3207, 0.6403], ["O", 0.3509, 0.4291, 0.9944], ["Y", 0.7967, 0.2503, 0.84], ["Sc", 0.2044, 0.5858, 0.4614], ["O", 0.6401, 0.1546, 0.745], ["O", 0.3836, 0.4956, 0.7582], ["Sc", 0.5051, 0.5866, 0.3551], ["Sc", 0.2402, 0.2694, 0.9334], ["Sc", 0.3763, 0.3668, 0.6172], ["O", 0.8071, 0.5524, 0.1912], ["Y", 0.2519, 0.5813, 0.8867], ["O", 0.8647, 0.1174, 0.2479], ["Sc", 0.0109, 0.4376, 0.9738], ["Sc", 0.5031, 0.1662, 0.8838], ["O", 0.4255, 0.9155, 0.3071], ["Sc", 0.1519, 0.9465, 0.0825], ["O", 0.2429, 0.7592, 0.52], ["O", 0.7668, 0.7538, 0.357], ["Sc", 0.9689, 0.5843, 0.6867], ["O", 0.2174, 0.0045, 0.468], ["O", 0.4932, 0.443, 0.2265], ["O", 0.117, 0.1287, 0.9598], ["O", 0.6119, 0.5034, 0.7468], ["Sc", 0.8889, 0.9271, 0.2441], ["Sc", 0.0856, 0.6634, 0.2102], ["O", 0.9323, 0.7569, 0.1489], ["O", 0.892, 0.5714, 0.8849], ["O", 0.6521, 0.5255, 0.4323], ["O", 0.0899, 0.6621, 0.803], ["O", 0.5483, 0.7157, 0.2211], ["Sc", 0.3722, 0.891, 0.4811], ["O", 0.5664, 0.005, 0.9421], ["O", 0.8699, 0.3247, 0.0273], ["Sc", 0.3745, 0.0875, 0.1854], ["Sc", 0.8332, 0.5791, 0.3715], ["O", 0.7871, 0.784, 0.9487], ["O", 0.1117, 0.5034, 0.5907], ["O", 0.7125, 0.9137, 0.183], ["O", 0.3364, 0.2628, 0.2941], ["O", 0.8738, 0.3985, 0.7169], ["O", 0.5437, 0.1271, 0.251], ["O", 0.1806, 0.0886, 0.2106], ["O", 0.0303, 0.6508, 0.3837], ["O", 0.6805, 0.9665, 0.4942], ["Sc", 0.7172, 0.4157, 0.1074], ["O", 0.0885, 0.8672, 0.9124], ["Sc", 0.5965, 0.1161, 0.5701], ["Sc", 0.2714, 0.0975, 0.6396], ["O", 0.8161, 0.0759, 0.9395], ["Sc", 0.0956, 0.8477, 0.4425], ["O", 0.011, 0.7728, 0.6032], ["Sc", 0.7219, 0.9331, 0.8577], ["O", 0.3297, 0.7517, 0.7614], ["O", 0.5062, 0.7527, 0.4773], ["O", 0.7952, 0.6352, 0.6423], ["Sc", 0.0286, 0.1836, 0.1311], ["O", 0.3788, 0.1785, 0.0255], ["O", 0.3418, 0.9253, 0.0736], ["Sc", 0.0015, 0.0296, 0.8551], ["O", 0.1402, 0.3442, 0.0798], ["O", 0.4334, 0.017, 0.6072], ["O", 0.0071, 0.1814, 0.4898], ["O", 0.9813, 0.9925, 0.0997], ["Y", 0.7057, 0.1119, 0.1287], ["O", 0.2671, 0.5838, 0.267], ["O", 0.614, 0.3076, 0.9595], ["Sc", 0.7246, 0.6341, 0.8328], ["O", 0.9517, 0.1639, 0.7354], ["O", 0.1495, 0.9963, 0.7232], ["Sc", 0.8837, 0.0778, 0.5721], ["O", 0.5979, 0.7761, 0.7857], ["O", 0.8808, 0.4303, 0.4599], ["O", 0.2355, 0.2594, 0.556], ["Y", 0.4777, 0.6512, 0.6545], ["O", 0.525, 0.2902, 0.5247], ["O", 0.0483, 0.2874, 0.2898], ["Sc", 0.6096, 0.8647, 0.3414], ["O", 0.3783, 0.6922, 0.0107]]}, "run_times": ["r²SCAN and HSE06 on the channel in our DFT code, 2 runs (3 to 12 atoms): 8 to 30 s each on 16 vCPUs (AMD EPYC, Intel Xeon).", "melt and quench of the film with PET-MAD, 16 runs (127 atoms): 1,062 to 2,477 s each on 4 vCPUs (AMD EPYC, Intel Xeon).", "relaxation of the sheet on the film with PET-MAD and D3, 16 runs (163 atoms): 277 to 875 s each on 4 vCPUs (AMD EPYC, Intel Xeon).", "r²SCAN+rVV10 relaxation of the stack in our DFT code, 16 runs (163 atoms): 62 to 233 s each on 16 vCPUs (AMD EPYC, Intel Xeon).", "melt, quench and vibrations of the glass with PET-MAD, on its energy's gradient, 6 runs (100 atoms): 3,482 to 4,461 s each on 4 vCPUs (AMD EPYC).", "r²SCAN relaxation of the glass in our DFT code, 6 runs (100 atoms): 92 to 617 s each on 16 vCPUs (AMD EPYC, Intel Xeon).", "levels of the glass in our DFT code, once with HSE06 and twice with dielectric-dependent PBE0, 6 runs (100 atoms): 216 to 330 s each on 16 vCPUs (AMD EPYC, Intel Xeon)."]}